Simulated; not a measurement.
{"formula": "BaHg2(BO3)2", "space_group": "P-1", "property": "band gap", "method": {"name": "HSE06, without phonons or spin–orbit coupling, but for the values that name the coupling", "program": "dft", "known_error": "In our tests on 150 semiconductors to which it gave 1 to 4 eV, HSE06 missed the measured gap by 0.3 eV on average, and was up to about 1 eV too narrow in ionic ones."}, "notes": ["The change that spin–orbit coupling makes to the gap is from HSE06 made self-consistent with it.", "Coordinates of k are in the reciprocal axes of the conventional cell."], "values": {"band_gap_eV": 2.77, "gap_type": "indirect", "valence_top_at": "zone-boundary point k = (0, 0.5, 0)", "conduction_bottom_at": "Γ", "least_direct_gap_eV": 3.53, "least_direct_gap_at": "Γ", "band_gap_with_spin_orbit_eV": 2.77, "least_direct_gap_with_spin_orbit_eV": 3.54}, "structure": {"cell": {"a": 5.097, "b": 5.333, "c": 7.217, "alpha": 72.02, "beta": 70.93, "gamma": 63.23}, "sites": [["Ba", "1a", 0, 0, 0], ["Hg", "2i", 0.2393, 0.1934, 0.4045], ["B", "2i", 0.3931, 0.3829, 0.7205], ["O", "2i", 0.162, 0.3739, 0.6597], ["O", "2i", 0.3568, 0.6214, 0.7697], ["O", "2i", 0.3574, 0.8706, 0.2507]], "relaxed_in": "r²SCAN", "starting_structure": "a calculated one from the Alexandria database"}, "ground_state": {"method": "r²SCAN", "program": "dft", "energy_above_hull_meV_per_atom": 80, "band_gap_eV": 1.76, "band_gap_with_spin_orbit_eV": 1.75, "magnetic_order": "none"}, "run_times": {"this_property": ["HSE06 single point with band energies, 2 runs (11 atoms): 21 s (36 k-points, bands at 1 k-point) and 29 s (75 k-points, bands at 7 k-points) on 16 vCPUs (Intel Xeon).", "HSE06+SOC single point with band energies (11 atoms, 36 k-points, bands at 1 k-point): 2.0 min on 16 vCPUs (Intel Xeon).", "Together these used 45 vCPU-minutes."]}}